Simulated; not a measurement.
{"material": "amorphous In₇₃Ga₂₇ oxide", "nominal_atomic_percent": {"Ga": 10.8, "In": 29.2, "O": 60.0}, "how_its_cells_were_made": "The learned potential PET-MAD-S 1.6 cooled 6 melts of about 100 atoms (starting temperature 3300 to 3700 K) at 76 to 250 K/ps, with its pressure corrected to DFT's, to 45% of their starting temperature, and then to 300 K in a few ps. VASP, in r²SCAN+rVV10 without spin, then relaxed each glass's atoms and volume at 0 K. Springs kept the hot anions from pairing. So fast a quench leaves more disorder than a real glass has, and the composition may really crystallise or unmix.", "cell": "Number 1 of 6. One cell's values scatter about the glass's.", "atoms_in_the_cell": {"Ga": 11, "In": 29, "O": 60}, "structure": {"method": "A learned potential's quench, last relaxed in r²SCAN+rVV10 by our DFT code.", "cubic_cell_side_angstrom": 11.011, "positions_angstrom": {"Ga": [[9.62, 1.87, 10.65], [9.98, 4.79, 7.39], [3.27, 7.16, 5.18], [2.75, 8.33, 0.33], [4.2, 3.72, 2.96], [2.26, 6.12, 2.3], [6.39, 9.06, 4.65], [9.38, 7.27, 1.76], [5.35, 9.96, 9.71], [4.79, 7.1, 9.2], [7.84, 7.02, 8.61]], "In": [[2.27, 1.21, 3.9], [3.1, 1.06, 0.77], [10.95, 2.95, 2.46], [1.61, 6.82, 7.75], [0.02, 10.71, 1.2], [6.54, 6.27, 6.08], [1.51, 2.85, 8.81], [0.47, 8.81, 4.1], [5.91, 7.58, 1.33], [10.57, 9.64, 7.46], [9.31, 6.78, 5.14], [4.26, 4.48, 0.03], [6.27, 1.95, 0.51], [7.36, 10.97, 7.11], [5.57, 1.66, 5.24], [2.22, 10.25, 9.16], [7.6, 3.9, 3.43], [3.99, 4.72, 6.94], [4.04, 9.62, 3.12], [9.8, 2.1, 6.0], [8.5, 0.49, 2.97], [3.13, 10.13, 6.25], [8.21, 9.95, 10.63], [1.22, 4.01, 5.29], [4.47, 1.63, 8.61], [7.13, 3.58, 8.55], [10.5, 7.57, 10.05], [8.16, 4.78, 0.49], [0.7, 4.91, 0.01]], "O": [[4.88, 0.49, 10.67], [10.93, 3.08, 10.27], [9.37, 0.2, 6.8], [3.9, 8.16, 1.7], [8.02, 2.68, 10.36], [10.69, 8.24, 5.95], [3.68, 0.92, 5.49], [2.11, 7.28, 3.72], [2.2, 5.59, 6.11], [4.19, 2.79, 1.3], [6.98, 10.7, 9.06], [6.72, 10.85, 5.11], [4.23, 10.55, 8.15], [10.23, 7.33, 3.32], [5.18, 6.29, 10.79], [7.67, 5.63, 4.47], [3.23, 2.92, 7.55], [10.01, 6.08, 0.37], [8.98, 8.5, 8.93], [6.15, 7.51, 8.05], [1.88, 9.99, 0.34], [8.65, 6.19, 7.16], [0.38, 3.21, 7.12], [2.41, 4.2, 10.18], [6.0, 4.63, 7.21], [1.66, 6.89, 0.62], [3.78, 8.65, 9.82], [10.42, 5.02, 5.55], [0.06, 5.77, 8.71], [5.64, 3.26, 4.03], [6.19, 9.05, 2.85], [1.34, 10.77, 7.35], [2.55, 8.18, 6.54], [3.47, 6.12, 8.46], [8.33, 2.04, 4.36], [9.78, 8.8, 0.7], [1.35, 1.34, 1.92], [6.2, 1.75, 7.25], [0.89, 8.54, 8.92], [3.94, 5.35, 2.14], [2.47, 1.25, 9.74], [5.41, 3.12, 9.79], [7.39, 0.27, 1.22], [0.3, 2.23, 4.45], [9.77, 1.5, 1.49], [6.61, 3.79, 1.51], [1.14, 4.63, 2.07], [3.95, 0.56, 2.64], [7.55, 8.14, 5.64], [7.69, 6.62, 1.57], [10.02, 0.1, 10.24], [2.07, 10.1, 4.2], [8.84, 3.31, 7.41], [2.79, 3.28, 4.08], [4.65, 5.99, 5.28], [10.23, 10.3, 3.13], [4.53, 8.85, 5.02], [6.43, 8.8, 10.71], [7.81, 5.43, 9.57], [9.29, 4.16, 2.21]]}}, "density": {"method": "The volume that VASP's r²SCAN+rVV10 gave after the learned potential's quench.", "known_error": "It was 4% from the measured density (root mean square) in 45 oxide glasses and dense films.", "g_per_cm3": 6.29}, "thermal_conductivity": {"method": "Calculated by the harmonic theory of Allen and Feldman, in r²SCAN+rVV10 without spin, by our plane-wave PAW DFT code. That relaxed the cell's atoms again at its volume, to 0.003 eV/Å, and found its force constants by perturbation theory, at 500 eV and Γ. They were interpolated to 4×4×4 wavevectors, with the long-ranged forces of the Born charges. A mode's diffusivity sums its couplings to the others by the heat flux, and we gave that sum's delta function a Gaussian's standard deviation of 0.98 meV, which is four spacings of the lower half of the modes. The modes have Bose–Einstein statistics, and the structure is frozen at every temperature. Anharmonicity, the long free paths of sound waves, any electrons' heat and a film's interfaces are left out.", "known_error": "It usually reads low, and it failed its check on films. For about 55 bulk oxide glasses at room temperature, it gave a median 0.8 of the measured value, and 0.65 to 1.1 for eight in ten. About a quarter of those were measured as diffusivities, which we multiplied by our own heat capacities. For 19 oxide and nitride films the median was 0.8 too, but that range was 0.5 to 1.6, and it predicted the changes between one laboratory's films no better than assuming none. In–Zn and In–Ga–Zn oxides read 0.45 to 0.75, and no oxide of Hf or Zr could be checked. Other temperatures are nearly unchecked, and the cold values can be much lower still, as Si₃N₄'s was at 100 K.", "at_300_k_w_per_m_k": 0.7, "along_x_y_and_z_at_300_k_w_per_m_k": [0.728, 0.697, 0.676], "by_temperature_w_per_m_k": {"100 K": 0.412, "150 K": 0.531, "200 K": 0.61, "250 K": 0.663, "300 K": 0.7, "400 K": 0.745, "500 K": 0.77, "600 K": 0.784}}, "dielectric_response": {"method": "Perturbation theory in r²SCAN+rVV10 by our DFT code, on a shifted 2×2×2 mesh, with the ions' part from the harmonic modes at Γ. One soft mode can dominate that part in a cell.", "known_error": "These weren't themselves checked against measurements. In 356 oxide cells both constants were a median 2% above those of a method in VASP, whose static constant erred by about 25% against measured oxides. That one was 1.6 to 1.8 times too high for five of nine films with much La or Zr, and only 0.4 to 0.6 of the four highest measured constants, those of Nb₂O₅, SrTa₂O₆, LaLuO₃ and a bismuth borate.", "electronic_dielectric_constant": 4.21, "static_dielectric_constant": 13.5, "mean_born_charges_e": {"Ga": 2.9, "In": 3.21, "O": -2.08}}, "notes_on_the_results": {"remarks": ["3 of the 6 melts showed Bragg peaks at first, and ended amorphous only when cooled again, faster."]}, "run_times": ["r²SCAN+rVV10 relaxation, perturbation theory with a field and Allen–Feldman sums in our DFT code (100 atoms): 775 s on 16 vCPUs (AMD EPYC)."]}